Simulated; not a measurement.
{"formula": "Nb3V8W", "space_group": "P3m1", "property": "optical response and colour of a metal", "method": {"name": "r²SCAN", "program": "dft", "known_error": "In our tests on 21 metals, its reflectance near 633 nm missed the measured one by 4 percentage points in the median, but by 19 to 28 in copper, TiN and AuAl₂, and in an earlier test by 38 in VN."}, "notes": ["The spectrum is that of independent particles, without local fields or spin–orbit coupling. The free electrons' damping isn't calculated, but taken as 0.1 eV. The transitions between bands are smeared by 0.1 eV, and their lifetimes, which would smooth peaks and dips, are left out.", "A reflectance is a flat surface's at normal incidence, and the colour is that of its mirror reflection in daylight. They and ε are means over polarisations. The film is free-standing and has that mean ε, and the sunlight is AM1.5G. The sphere is far smaller than the wavelength, and a value for a range is a mean over photon energy.", "The lowest plasmon is taken as the first energy at which ε₁ rises through zero with an ε₂ under 2, or under 5 if that zero is sharp. The strongest peak of energy loss can lie far higher. Over 8 eV ε₁ often grazes zero, so the plasmon can be many eV wide, and another zero could have counted. Its energy hasn't been tested against measurement."], "structure": {"cell": {"a": 5.048, "c": 8.056}, "sites": [["Nb", "1a", 0, 0, 0], ["Nb", "1a", 0, 0, 0.3796], ["Nb", "1b", "1/3", "2/3", 0.5048], ["V", "1c", "2/3", "1/3", 0.4411], ["V", "1c", "2/3", "1/3", 0.9401], ["V", "3d", 0.4973, 0.5027, 0.187], ["V", "3d", 0.8356, 0.1644, 0.6937], ["W", "1b", "1/3", "2/3", 0.8797]], "relaxed_in": "r²SCAN", "starting_structure": "a calculated one from the Open Quantum Materials Database"}, "values": {"unscreened_plasma_energy_of_free_electrons_eV": 2.9, "least_unscreened_plasma_energy_over_polarisations_eV": 2.11, "polarisation_of_plasmon_and_onset": "across c", "lowest_plasmon_eV": 10.13, "interband_onset_eV": null, "reflectance_percent": {"450 nm": 61, "550 nm": 63, "633 nm": 63, "650 nm": 63}, "permittivity_at_633_nm": {"ε1": 3.9, "ε2": 40}, "interband_ε2": {"0.5 eV": 63, "0.75 eV": 50, "1 eV": 52, "1.25 eV": 46, "1.5 eV": 45, "2 eV": 39, "3 eV": 20, "5 eV": 14}, "colour_CIELAB": {"L*": 84, "a*": -1, "b*": 2, "C*": 2}, "sunlight_absorbed_by_an_opaque_piece_percent": 37, "daylight_through_a_10_nm_film_percent": 11, "width_of_hyperbolic_range_eV": 0.0, "absorption_of_a_small_sphere_in_water_um2_per_um3": {"400 to 700 nm": 9.4, "700 to 1350 nm": 2.8}, "mean_interband_ε2_from_800_to_2500_nm": 50}, "ground_state": {"method": "r²SCAN", "program": "dft", "energy_above_hull_meV_per_atom": 7, "magnetic_order": "none"}, "notes_on_the_results": {"notes": ["The free electrons' plasma energy is 2.90 eV (3.2 across c and 2.1 along c). The plasmon is given for light polarised across c, where the crystal conducts best. That polarisation's ε₁ first rises through zero at 0.54 eV, but with an ε₂ of 55 that is too damped to count as a plasmon. The lowest zero that is sharp, or has little loss, is the plasmon at 10.13 eV.", "Up to 8 eV, the mean ε₂ of the transitions between bands has a local peak of 28 at 4.5 eV. For light polarised across c, the ε₂ of the transitions between bands is already over 1 at 0.3 eV, the lowest energy that is looked at, so no onset is given. A clear window, in which it stays under 1 just above the plasmon, is looked for only where the plasmon lies under 5 eV.", "Between 0.5 and 5 eV, a small sphere of it in water absorbs with its most prominent peak at 4.08 eV, where its cross-section for each volume is 22 μm² per μm³ and ε is 0.33 + 18i for the polarisation that absorbs most. The sphere's plasmon needs ε₁ near −3.5 and a small ε₂.", "From 3.51 eV to 4.03 eV, ε₁ is negative for one polarisation and positive for another, and that is the widest of several such stretches. But to count as hyperbolic it has to be larger in size than ε₂ in both, and no such range is 0.05 eV wide. Within that stretch it comes nearest at 3.63 eV, where ε is 1.1 + 16i across c and −1.2 + 18i along c."]}, "run_times": {"this_property": ["r²SCAN single point with independent-particle optics (12 atoms, 450 k-points, 196 bands, k·p interpolation between the k-points): 3.4 min on 4 vCPUs (AMD EPYC)."]}}